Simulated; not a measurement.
{"formula": "C3H8ClNO4", "space_group": "P2_1/c", "property": "relaxed structure and formation energy", "method": {"name": "r²SCAN+rVV10", "program": "dft", "known_error": "On molecular and organic crystals with hydrogen in our tests, none with a Hubbard U, it put 14 formation energies 0.1 eV per atom below their measured enthalpies, and made volumes 5% too small, on average. Its competing phases and elements may have used any of our builds. Put on one zero, their energies agreed within 0.13 meV per atom in nine of ten, but about one magnetic run in fifty ended in another state."}, "notes": ["The hull is built from a list of measured and predicted phases of these elements, in the same method. Most of those were relaxed by a learned potential and then loosely by DFT, which in a few left the potential's cell as it was.", "The formation energy leaves out zero-point energy, which matters with so much hydrogen, and in our tests those of compounds rich in N–H bonds lay 0.06 to 0.19 eV per atom below their measured enthalpies.", "The cohesive energy is relative to free atoms, and not to free molecules.", "An organic compound can lie far above the hull and still keep, since its bonds change only over high barriers.", "The groups are judged by their atoms' distances, and leave out bonds to metals.", "A label such as C1 counts that element's sites, in the structure's order.", "The formation energy is relative to graphite, H₂ molecules, O₂ molecules, N₂ molecules and Cl₂ molecules.", "Our list of phases has no other structure of this formula, so none was compared.", "In a crystal of molecules, the gap in r²SCAN+rVV10 was typically 35 to 45% narrower than by G₀W₀ in our tests."], "values": {"formation_energy_eV_per_atom": -0.208, "energy_above_hull_meV_per_atom": 662, "cohesive_energy_eV_per_atom": 3.7, "band_gap_eV": 6.91, "gap_is_direct": false, "least_direct_gap_eV": 6.96, "density_g_per_cm3": 1.75, "volume_Å3_per_atom": 8.81, "magnetic_order": "none", "covalent_groups_of_non_metals_per_formula_unit": {"C3H8N": 1, "ClO4": 1}, "dimensions_of_bonding": 0, "is_polar": false, "nearest_neighbours_Å": {"H–N": 1.03, "C–H": 1.08, "O–Cl": 1.44}, "neighbours": {"C1 and C2": "2 H at 1.08 Å (115° apart) and 2 C at 1.49 to 1.51 Å (C–C–C 60°)", "C3": "1 H at 1.08 Å, 1 N at 1.47 Å and 2 C at 1.49 Å", "H1, H2, H3, H4 and H5": "1 C at 1.08 Å", "H6 and H8": "1 N at 1.03 Å, facing 1 O at 1.84 to 1.91 Å (N–H···O 167 to 177°)", "H7": "1 N at 1.03 Å, facing 1 O at 2.06 Å (N–H···O 167°)", "O1, O2, O3 and O4": "1 Cl at 1.44 to 1.47 Å", "N": "3 H at 1.03 Å and 1 C at 1.47 Å", "Cl": "4 O (2 at 1.44, 1 at 1.46 and 1 at 1.47 Å)"}, "lowest_mixture_of_other_formulas": [{"formula": "H2O", "space_group": "R-3", "share_of_atoms": 0.353, "formation_energy_eV_per_atom": -1.067, "structure_is_from": "the Materials Project"}, {"formula": "NH4Cl", "space_group": "P-43m", "share_of_atoms": 0.353, "formation_energy_eV_per_atom": -0.706, "structure_is_from": "the Materials Project"}, {"formula": "CO2", "space_group": "Pa-3", "share_of_atoms": 0.176, "formation_energy_eV_per_atom": -1.384, "structure_is_from": "the Materials Project"}, {"formula": "C", "share_of_atoms": 0.118}], "energy_above_that_mixture_meV_per_atom": 662}, "measured": ["Measured at an unlisted temperature: a = 8.100 Å, b = 8.269 Å, c = 9.997 Å and β = 99.57° (Gao et al., Nanoscale, 2022; COD 1565640). The relaxed volume is 9.2% smaller. In the measured cell, the relaxed fractional coordinates put every atom but H within 0.20 Å of its measured place, and every H within 0.33 Å. A measured place of H is often rough, above all where it was found with X-rays, which hardly see H and put it too near the atom that it is bonded to.", "Measured: volume 9.71 Å³/atom (293 K, diffraction)."], "structure": {"cell": {"a": 8.019, "b": 7.972, "c": 9.528, "beta": 100.31}, "sites": [["C", "4e", 0.0776, 0.227, 0.3168], ["C", "4e", 0.1158, 0.1602, 0.6996], ["C", "4e", 0.1473, 0.1558, 0.1947], ["H", "4e", 0.0532, 0.6992, 0.1784], ["H", "4e", 0.0115, 0.1108, 0.6228], ["H", "4e", 0.0678, 0.0786, 0.1169], ["H", "4e", 0.1622, 0.2335, 0.4187], ["H", "4e", 0.2245, 0.0778, 0.7244], ["H", "4e", 0.334, 0.5251, 0.7513], ["H", "4e", 0.3763, 0.1105, 0.1298], ["H", "4e", 0.3967, 0.1692, 0.2998], ["O", "4e", 0.2233, 0.6363, 0.495], ["O", "4e", 0.3228, 0.5828, 0.0183], ["O", "4e", 0.3541, 0.7434, 0.8154], ["O", "4e", 0.4816, 0.1906, 0.9597], ["N", "4e", 0.3249, 0.099, 0.2205], ["Cl", "4e", 0.3523, 0.7514, 0.4682]], "relaxed_in": "r²SCAN+rVV10", "before_relaxation": {"source": "a measured one from the Crystallography Open Database", "space_group": "P2_1/c", "cell": {"a": 8.1, "b": 8.269, "c": 9.997, "beta": 99.57}, "sites": [["C", "4e", 0.0839, 0.2254, 0.3082], ["C", "4e", 0.1356, 0.1714, 0.7013], ["C", "4e", 0.1595, 0.153, 0.1988], ["H", "4e", 0.035, 0.7091, 0.1934], ["H", "4e", 0.0482, 0.1247, 0.6343], ["H", "4e", 0.0824, 0.0943, 0.1296], ["H", "4e", 0.1509, 0.2296, 0.3981], ["H", "4e", 0.2341, 0.1042, 0.7258], ["H", "4e", 0.3274, 0.5145, 0.755], ["H", "4e", 0.3782, 0.094, 0.1548], ["H", "4e", 0.3904, 0.1459, 0.2951], ["O", "4e", 0.2205, 0.6415, 0.5005], ["O", "4e", 0.3186, 0.5938, 0.0205], ["O", "4e", 0.3599, 0.7498, 0.8347], ["O", "4e", 0.4931, 0.19, 0.951], ["N", "4e", 0.3308, 0.0882, 0.2289], ["Cl", "4e", 0.3498, 0.7476, 0.4764]]}}, "notes_on_the_results": {"notes": ["DFT reaches this structure both by itself and after a learned potential has taken the relaxation's first steps. No distortion of lower symmetry was looked for, except any that an order of spins or orbitals brings, so the crystal may be unstable against one.", "Its volume ends 9% smaller than in the measured structure from which it began. The calculation leaves out thermal and zero-point expansion.", "The strongest bonds, judged by their lengths, form separate C₃H₈N and ClO₄ groups, and the shortest contact between those is H–O at 1.84 Å. Between atoms other than H it is O–N at 2.86 Å.", "No moments survive from a start with parallel spins.", "The band gap is indirect, from the zone-boundary point k = (0.5, 0.5, 0) to Γ. The least direct gap lies at Γ. Here k is in the reciprocal axes of the conventional cell."]}, "run_times": {"relaxation_and_ground_state": ["The learned potential PET-MAD, first guess at the structure, which DFT may not use (68 atoms): 26 s on 4 vCPUs (AMD EPYC).", "r²SCAN+rVV10 single point, 2 runs (68 atoms, 18 k-points, spin-polarised): 19 to 33 s each on 16 vCPUs (Intel Xeon).", "r²SCAN+rVV10 relaxation, 3 runs (68 atoms): from 17 s (12 k-points, 9 steps) to 59 s (18 k-points, 12 steps) on 16 vCPUs (Intel Xeon), summing to 1.7 min.", "r²SCAN+rVV10 single point with band energies, 3 runs (68 atoms, 3×3×3 k-mesh): from 14 s (bands at 15 k-points) to 22 s (bands at 21 k-points) on 16 vCPUs, summing to 51 s.", "Together these used 56 vCPU-minutes."]}}